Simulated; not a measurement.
{"material": "amorphous Sb₁₈In₁₂Ge₁₁Te₅₉", "family": "selector and phase-change alloys", "design": {"base": "Te", "second": "Sb", "second_percent": 18, "third": "Ge", "third_percent": 11, "fourth": "In", "fourth_percent": 12}, "nominal_atomic_percent": {"Ge": 11.0, "In": 12.0, "Sb": 18.0, "Te": 59.0}, "method": "One cell of this glass, which learned potentials quenched from the melt and DFT then relaxed. One cell's values scatter about the glass's. The melts were cooled under a load, which was chosen to bring six trial glasses near their measured densities. So fast a quench leaves more disorder than a real glass has, and the composition may really crystallise or unmix. VASP then calculated the cells in r²SCAN+rVV10 at one k-point, without spin. A cell counts as relaxed if no force is over 0.15 eV/Å. A learned potential proposes how the ions follow a strain or a field, and directions in which it slides are pinned. That can leave one cell's modulus a fifth too high. The moduli are Voigt's averages, an upper bound. Neighbours are counted within 0.4 Å of the sum of their covalent radii but not across four-membered rings, and their means are over the atoms. The mean bond length averages each kind of bond's median. The formation energy is from the elements' crystals and molecules, whose runs had their own cutoff and k-meshes, with no correction. The electrons' responses are plain r²SCAN's. The spectrum is of independent electrons on a finer mesh, with the empty bands raised by HSE06's shift. Tauc's line is fitted where α is 100,000 to 400,000 per cm. The index is at 1550 nm, from that spectrum alone. The index leaves out the defects' absorption, below the Tauc gap or under 0.25 eV in r²SCAN. A nearly gapless cell's index can be a fifth from the others'.", "check_against_measurements": {"summary": "Against measurements on chalcogenide films and glasses, this method's mean error, and its root-mean-square error in a change, were: density 3% low and 4% (32 cases, and 1 with no value); Young's modulus 14% low and 20% (32 cases); index 7% high and 11% (18 cases); dielectric constant κ 4% high and 24% (8 cases, and 2 with no value); Tauc gap 22% low and 29% (27 cases). Over amorphous materials of all sorts, they were 1% high and 2% for 50 bond lengths, and 1% high and 13% for 53 coordination numbers. Between like materials the Tauc gap did no better than predicting no change. There were too few cases to judge dielectric constant κ. No formation energy or thermal conductivity was compared.", "properties": {"density": {"bar": "met", "least_change_taken_as_resolved": "10%"}, "Young's modulus": {"bar": "missed, with an error in a change of 20%, against a bar of 13% and 44% for predicting no change", "least_change_taken_as_resolved": "22%"}, "refractive index": {"bar": "missed, with an error in a change of 11%, against a bar of 3.5% and 22% for predicting no change", "least_change_taken_as_resolved": "13%"}, "mean bond length": {"bar": "missed, with an error in a change of 2.7% among films, against a bar of 2% and 22% for predicting no change", "least_change_taken_as_resolved": "4%"}, "mean coordination number": {"bar": "missed, with an error in a change of 13% (15% among films), against a bar of 10% and 69% for predicting no change", "least_change_taken_as_resolved": "17%"}}, "failed": {"Tauc gap, between like materials": "an error in a change of 29%, against a bar of 9% and 24% for predicting no change"}}, "atoms_in_the_cell": {"Ge": 11, "In": 12, "Sb": 18, "Te": 59}, "density_g_per_cm3": 5.679, "youngs_modulus_gpa": 26.193, "mean_coordination": 2.96, "mean_bond_length_angstrom": 2.825, "formation_energy_ev_per_atom": -0.089, "bulk_modulus_gpa": 20.473, "shear_modulus_gpa": 10.178, "failures": [], "structure_from_the_learned_potential": {"cubic_cell_side_angstrom": 14.955, "positions_angstrom": {"Ge": [[3.694, 5.572, 3.628], [11.41, 6.432, 3.422], [1.612, 12.334, 7.442], [13.042, 0.493, 8.305], [7.296, 5.011, 5.137], [12.25, 11.466, 9.601], [9.401, 5.954, 11.691], [9.137, 8.402, 0.434], [12.517, 3.917, 10.046], [14.286, 13.583, 0.876], [7.382, 13.544, 5.63]], "In": [[1.452, 2.123, 10.26], [5.111, 9.698, 12.457], [8.471, 4.179, 8.606], [2.528, 5.971, 12.358], [9.988, 10.085, 4.684], [11.646, 7.626, 11.244], [3.649, 13.733, 3.535], [12.861, 9.82, 2.047], [10.07, 1.8, 5.728], [2.735, 13.227, 14.121], [0.633, 2.011, 14.448], [6.19, 2.655, 5.175]], "Sb": [[8.188, 0.998, 14.948], [2.921, 9.069, 6.478], [8.782, 11.504, 10.772], [4.326, 7.844, 0.669], [6.646, 9.671, 3.323], [5.321, 12.627, 9.927], [14.761, 6.081, 1.083], [14.306, 8.781, 8.236], [8.464, 0.252, 12.122], [10.947, 13.759, 2.933], [1.904, 9.553, 0.122], [12.836, 2.567, 2.027], [0.521, 6.109, 8.617], [4.791, 4.514, 8.874], [3.617, 0.385, 7.448], [5.722, 2.253, 14.138], [8.034, 6.387, 2.97], [11.032, 12.037, 14.075]], "Te": [[13.377, 12.409, 3.376], [1.697, 14.629, 5.484], [5.554, 6.254, 6.706], [4.028, 8.789, 3.479], [5.795, 5.149, 1.814], [4.496, 12.445, 7.213], [2.459, 5.038, 1.191], [6.154, 1.715, 11.43], [9.739, 3.372, 14.65], [13.589, 1.587, 10.722], [10.359, 10.157, 8.392], [9.74, 4.675, 6.132], [5.135, 6.846, 12.912], [3.506, 2.884, 4.549], [9.787, 10.734, 1.797], [13.651, 11.043, 14.422], [9.94, 9.322, 12.884], [1.889, 10.002, 9.011], [7.65, 9.082, 5.862], [2.596, 3.166, 12.623], [11.436, 7.336, 8.386], [0.476, 14.505, 13.1], [2.364, 3.317, 7.882], [13.697, 4.869, 3.658], [13.402, 3.702, 14.347], [1.255, 10.886, 5.197], [4.209, 1.251, 2.215], [12.386, 8.684, 4.824], [12.365, 0.746, 4.518], [10.471, 0.787, 8.336], [11.727, 7.327, 0.871], [9.772, 4.067, 2.423], [2.039, 12.263, 1.71], [14.489, 1.938, 6.759], [6.656, 2.126, 7.939], [0.556, 7.623, 13.404], [11.753, 14.806, 0.118], [10.051, 3.435, 10.89], [3.118, 6.862, 9.727], [0.566, 8.527, 2.495], [11.344, 13.187, 11.349], [7.999, 0.829, 4.053], [2.297, 14.479, 9.789], [6.313, 12.567, 3.274], [13.751, 5.682, 11.495], [7.828, 5.288, 13.798], [2.692, 11.1, 12.303], [7.614, 6.52, 9.826], [1.235, 6.817, 5.922], [6.164, 10.04, 0.053], [10.002, 12.728, 5.615], [7.481, 12.749, 13.09], [7.835, 13.632, 9.089], [5.129, 14.501, 14.867], [13.577, 12.893, 7.813], [13.755, 9.762, 10.895], [6.299, 9.938, 9.913], [12.809, 4.687, 7.58], [0.435, 1.32, 2.203]]}}, "structure_relaxed_by_dft": {"cubic_cell_side_angstrom": 15.152, "positions_angstrom": {"Ge": [[3.74, 5.453, 3.454], [11.759, 6.529, 3.014], [1.805, 12.514, 7.373], [13.27, 0.502, 8.309], [7.201, 5.276, 5.574], [12.578, 11.637, 9.747], [9.714, 5.816, 11.967], [9.285, 8.38, 0.36], [12.756, 3.945, 9.972], [14.46, 13.83, 0.857], [7.54, 12.837, 6.05]], "In": [[1.509, 2.13, 10.419], [5.187, 9.678, 12.641], [8.582, 4.315, 8.895], [2.51, 5.945, 12.554], [10.105, 10.196, 4.683], [11.742, 7.676, 11.541], [3.333, 13.797, 3.609], [13.069, 10.138, 1.749], [10.074, 1.925, 5.885], [2.732, 13.47, 14.118], [0.612, 2.052, 14.542], [6.222, 2.831, 5.368]], "Sb": [[8.227, 0.935, 0.25], [3.233, 9.229, 6.427], [8.884, 11.564, 10.872], [4.346, 7.805, 0.629], [6.648, 10.23, 3.251], [5.417, 12.738, 10.073], [15.003, 6.207, 0.981], [14.589, 8.952, 8.261], [8.575, 0.236, 12.628], [10.988, 13.995, 2.99], [1.878, 9.649, 0.079], [12.877, 2.602, 1.776], [0.556, 6.27, 8.518], [4.876, 4.573, 9.304], [3.725, 0.584, 7.536], [5.747, 2.182, 14.525], [7.563, 6.821, 3.398], [11.176, 12.365, 14.155]], "Te": [[13.468, 12.62, 3.34], [1.616, 14.99, 5.741], [5.593, 6.454, 7.281], [4.466, 8.49, 3.653], [5.988, 5.032, 1.906], [4.576, 12.69, 7.322], [2.463, 5.025, 1.075], [6.324, 1.741, 11.809], [10.095, 2.944, 14.669], [13.83, 1.643, 10.741], [10.742, 10.304, 8.29], [9.735, 4.805, 6.388], [5.128, 6.818, 13.113], [3.492, 2.897, 4.592], [10.046, 10.68, 1.845], [13.829, 11.379, 14.4], [10.078, 9.5, 13.102], [1.949, 10.14, 8.927], [7.562, 9.896, 6.014], [2.681, 3.127, 12.797], [11.415, 7.67, 8.7], [0.389, 14.727, 13.186], [2.53, 3.397, 8.09], [13.727, 4.863, 3.547], [13.665, 3.893, 14.393], [1.79, 11.218, 5.01], [4.104, 1.18, 2.343], [12.088, 8.216, 4.97], [12.306, 0.928, 4.444], [10.665, 0.645, 8.398], [12.036, 7.49, 0.575], [9.677, 5.011, 2.797], [1.853, 12.492, 1.504], [14.754, 2.123, 6.783], [6.615, 2.367, 8.246], [0.541, 7.652, 13.581], [11.847, 15.037, 0.127], [10.358, 3.379, 10.931], [2.907, 6.954, 9.937], [0.435, 8.754, 2.499], [11.379, 13.333, 11.435], [7.901, 0.763, 4.575], [2.609, 14.773, 9.939], [6.121, 12.949, 3.395], [13.993, 5.794, 11.303], [8.39, 5.084, 14.132], [2.808, 11.183, 12.448], [7.765, 6.565, 10.308], [1.421, 7.116, 5.883], [6.349, 9.923, 0.071], [10.368, 12.81, 5.71], [7.4, 12.826, 12.992], [7.948, 13.63, 9.039], [5.096, 14.604, 15.139], [14.291, 13.206, 8.38], [13.967, 9.789, 10.994], [6.346, 10.0, 10.041], [12.923, 4.207, 7.364], [0.289, 1.381, 2.127]]}}, "run_times": ["melt and quench on a learned NEP in LAMMPS, and an anneal on PET-MAD-S 1.6, 6 runs (100 atoms): 1,054 to 1,991 s each on 4 vCPUs (AMD EPYC).", "r²SCAN+rVV10 relaxation in VASP, 6 runs (100 atoms): 465 to 1,990 s each on 16 vCPUs (AMD EPYC).", "r²SCAN response to a field in VASP, 3 runs (100 atoms): 2,291 to 4,018 s each on 16 vCPUs (AMD EPYC, Intel Xeon).", "r²SCAN+rVV10 force constants in VASP, 3 runs (100 atoms): 695 to 1,194 s each on 16 vCPUs (AMD EPYC).", "r²SCAN+rVV10 elastic constants in VASP, 6 runs (100 atoms): 929 to 2,930 s each on 16 vCPUs (AMD EPYC, Intel Xeon).", "HSE06 levels in VASP, 4 runs (100 atoms): 191 to 269 s each on 16 vCPUs (AMD EPYC, Intel Xeon).", "r²SCAN optical spectrum in VASP, 4 runs (100 atoms): 419 to 938 s each on 16 vCPUs (AMD EPYC, Intel Xeon).", "r²SCAN response to a field in VASP, with no result: 62 s on 16 vCPUs (Intel Xeon)."]}